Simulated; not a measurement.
{"material": "ZrN on β-Ga₂O₃(010)", "family": "contacts to zinc oxide and gallium oxide", "design": {"semiconductor": "beta-Ga2O3", "face": "(010)", "contact": "ZrN"}, "name": "ZrN on β-Ga₂O₃(010)", "semiconductor": "beta-Ga2O3", "semiconductor_face": "(010)", "contact": "ZrN", "contact_structure": "rock salt", "contact_space_group": "Fm-3m", "spin": "none, so any magnetic order is left out", "terminating_element": null, "segregated_element": null, "method": "Periodic cells of alternating semiconductor and contact, each with two interfaces and its own orientation of the contact, which takes the strain. The learned potential PET-MAD chose each cell's endings and arrangement. The DFT code then relaxed all but the semiconductor's middle in r²SCAN (PAW, 480 eV). A barrier joins r²SCAN's Fermi level to the bulk's HSE06 band edges through the electrostatic potential in that middle. It and the interface energy are means of the cell's two interfaces. The interface energy is against the bulk semiconductor and the strained contact, whose strain energy is the learned potential's, at the chemical potentials given, which are in the middle of any range that is left free, and against the pure element for any added atoms. That with no reservoir has each cell at the potentials that favour it least, of those that the two crystals allow. A relaxation has settled once its forces are under 0.12 eV/Å and the next step promises under 0.03 eV, or once they are under 0.35 eV/Å and two steps have gained under 0.03 eV.", "check_against_measurements": {"summary": "This method failed its comparison with measurements on such contacts. Against published electron barriers of 28 contacts on ZnO and β-Ga₂O₃, it was 0.57 eV off (root mean square), and 0.28 eV too low on average. The difference between two contacts was 0.75 eV off, which is worse than the 0.25 eV of predicting none, as it makes barriers vary with the metal far more than measured ones do. Compounds and interface energies are unchecked. That comparison came before the search was made to favour stoichiometric faces, and a rerun of most of its cases was still worse than predicting none. The calculated gaps of ZnO and β-Ga₂O₃ are only 2.50 and 4.19 eV, against a measured 3.35 (as quoted in Allen's thesis, University of Canterbury, 2008) and 4.88 (as quoted by Mock et al., Physical Review B 96, 245205, 2017), so hole barriers are probably too low. So these values are this method's, and aren't known to be a real contact's.", "properties": {}}, "notes": ["every interface is clean and at 0 K; the search lets the outer 3 to 4 Å of each crystal mix, which for a reactive metal can take up most or all of the contact, as that may be only 11 Å thick", "the search is short and can miss the lowest arrangement, and the barriers have no image lowering or band bending", "the k-mesh is shifted to leave out the zone's centre, so states at a band's very edge aren't sampled; a negative barrier means that the Fermi level lies in the band, and its size is rough", "in choosing the cells, any more or less O than a stoichiometric face has was priced at whichever end of the semiconductor's range of chemical potentials favours it least"], "caution": "Some of these results are doubtful; see the notes after them.", "electron_barrier_eV": 0.05, "hole_barrier_eV": 4.13, "hse06_band_gap_eV": 4.19, "interface_energy_J_per_m2": 0.08, "interface_energy_with_no_reservoir_J_per_m2": 1.79, "values_are": "means over the cells", "cells_without_a_result": 0, "barrier_standard_error_eV": 0.19, "barrier_standard_error_is": "from the 0.27 eV by which such a contact's cells usually scatter", "chemical_potentials_against_the_elements_eV": {"Ga": -2.61, "O": -1.74, "Zr": -1.94, "N": -1.94}, "cells": [{"contact_face": "(111)", "contact_strains_percent": [4.9, 3.4], "area_angstrom2": 69.1, "formula": "Ga54N35O86Zr41", "electron_barrier_eV": 0.08, "hole_barrier_eV": 4.11, "interface_energy_J_per_m2": -0.14, "rough_electron_barriers_at_the_semiconductors_upper_and_lower_faces_from_the_field_in_its_middle_eV": [0.16, -0.01], "k_mesh": [6, 2, 1], "largest_force_eV_per_angstrom": 0.067, "relaxation_settled": true, "thickest_mixed_layer_angstrom": 0.0, "contact_atoms": 76, "contact_atoms_over_3.6_angstrom_from_the_semiconductors": 43, "structure_from_the_learned_potential": {"lattice_angstrom": [[5.808, 0.0, 0.0], [2.884, 11.902, 0.0], [1.746, 4.008, 37.187]], "species": ["Zr", "Zr", "Zr", "Zr", "Zr", "Zr", "Zr", "N", "N", "N", "N", "N", "N", "N", "Zr", "Zr", "Zr", "Zr", "Zr", "Zr", "Zr", "O", "O", "O", "O", "O", "O", "Ga", "Ga", "Ga", "O", "O", "O", "Ga", "Ga", "O", "O", "O", "O", "Ga", "Ga", "O", "O", "O", "Ga", "O", "Ga", "O", "O", "Ga", "Ga", "Ga", "Ga", "Ga", "Ga", "O", "O", "O", "O", "O", "O", "Ga", "Ga", "Ga", "Ga", "O", "O", "O", "O", "O", "O", "Ga", "Ga", "Ga", "Ga", "O", "O", "O", "O", "O", "O", "Ga", "Ga", "Ga", "Ga", "O", "O", "O", "O", "O", "O", "Ga", "Ga", "Ga", "Ga", "O", "O", "O", "O", "O", "O", "Ga", "Ga", "Ga", "Ga", "O", "O", "O", "O", "O", "O", "Ga", "Ga", "Ga", "Ga", "O", "O", "O", "O", "O", "O", "Ga", "Ga", "Ga", "Ga", "O", "O", "O", "O", "O", "O", "Ga", "Ga", "Ga", "Ga", "O", "O", "O", "O", "O", "O", "Ga", "Ga", "O", "O", "O", "O", "O", "O", "Ga", "Ga", "Ga", "O", "O", "Ga", "Ga", "O", "O", "O", "O", "O", "Zr", "Zr", "Zr", "Zr", "Zr", "Zr", "N", "N", "N", "N", "N", "N", "N", "Zr", "Zr", "Zr", "Zr", "Zr", "Zr", "Zr", "N", "N", "N", "N", "N", "N", "N", "Zr", "Zr", "Zr", "Zr", "Zr", "Zr", "Zr", "N", "N", "N", "N", "N", "N", "N", "Zr", "Zr", "Zr", "Zr", "Zr", "Zr", "Zr", "N", "N", "N", "N", "N", "N", "N"], "cartesian_positions_angstrom": [[3.902, 7.827, -15.844], [3.91, 4.424, -15.822], [3.9, 11.222, -15.812], [3.932, 1.02, -15.805], [6.801, 9.527, -15.808], [6.818, 6.128, -15.8], [1.026, 2.722, -15.77], [4.85, 2.724, -14.489], [2.015, 0.99, -14.475], [4.892, 6.12, -14.473], [1.973, 7.828, -14.465], [1.994, 4.442, -14.474], [7.726, 11.208, -14.452], [4.888, 9.548, -14.442], [5.796, 7.838, -13.304], [5.786, 4.403, -13.307], [3.014, 6.117, -13.278], [2.988, 9.508, -13.258], [5.85, 0.993, -13.254], [2.996, 2.717, -13.238], [5.786, 11.349, -13.149], [3.895, 7.827, -12.285], [3.909, 4.446, -12.254], [3.962, 1.009, -12.227], [3.831, 11.144, -12.184], [6.829, 9.557, -12.154], [6.847, 6.198, -12.109], [1.031, 2.302, -11.034], [7.048, 5.79, -10.356], [6.631, 9.617, -10.324], [1.414, 3.958, -10.276], [5.688, 11.287, -10.12], [5.778, 1.125, -9.745], [3.848, 11.382, -9.542], [3.953, 0.712, -9.361], [8.223, 10.118, -9.328], [2.66, 2.033, -9.127], [2.735, 5.936, -9.216], [5.694, 6.049, -9.136], [5.627, 7.914, -8.929], [2.777, 3.978, -8.932], [4.264, 11.811, -7.714], [4.134, 3.98, -7.642], [4.226, 0.016, -7.63], [2.843, 6.997, -7.678], [7.113, 8.086, -7.608], [5.72, 4.889, -7.646], [4.402, 7.981, -7.558], [1.448, 3.819, -7.542], [7.48, 10.049, -7.488], [1.482, 1.794, -7.502], [4.399, 10.856, -6.109], [4.376, 1.044, -6.092], [2.958, 4.083, -5.998], [5.708, 7.842, -6.004], [2.809, 9.936, -6.043], [5.974, 1.925, -6.132], [5.962, 9.845, -6.139], [2.798, 2.058, -6.097], [2.82, 6.001, -6.128], [5.814, 5.908, -6.122], [5.802, 4.873, -4.557], [2.89, 7.029, -4.557], [7.328, 10.013, -4.557], [1.364, 1.888, -4.557], [4.192, 3.996, -4.557], [4.5, 7.906, -4.557], [1.58, 3.888, -4.557], [7.111, 8.013, -4.557], [4.309, 0.045, -4.557], [4.382, 11.857, -4.557], [4.339, 10.824, -3.038], [4.352, 1.078, -3.038], [2.982, 4.062, -3.038], [5.709, 7.839, -3.038], [2.729, 9.947, -3.038], [5.962, 1.955, -3.038], [5.926, 9.839, -3.038], [2.766, 2.062, -3.038], [2.847, 5.996, -3.038], [5.844, 5.906, -3.038], [5.802, 4.873, -1.519], [2.89, 7.029, -1.519], [7.328, 10.013, -1.519], [1.364, 1.888, -1.519], [4.192, 3.996, -1.519], [4.5, 7.906, -1.519], [1.58, 3.888, -1.519], [7.111, 8.013, -1.519], [4.309, 0.045, -1.519], [4.382, 11.857, -1.519], [4.339, 10.824, 0.0], [4.352, 1.078, 0.0], [2.982, 4.062, 0.0], [5.709, 7.839, 0.0], [2.729, 9.947, 0.0], [5.962, 1.955, 0.0], [5.926, 9.839, 0.0], [2.766, 2.062, 0.0], [2.847, 5.996, 0.0], [5.844, 5.906, 0.0], [5.802, 4.873, 1.519], [2.89, 7.029, 1.519], [7.328, 10.013, 1.519], [1.364, 1.888, 1.519], [4.192, 3.996, 1.519], [4.5, 7.906, 1.519], [1.58, 3.888, 1.519], [7.111, 8.013, 1.519], [4.309, 0.045, 1.519], [4.382, 11.857, 1.519], [4.339, 10.824, 3.038], [4.352, 1.078, 3.038], [2.982, 4.062, 3.038], [5.709, 7.839, 3.038], [2.729, 9.947, 3.038], [5.962, 1.955, 3.038], [5.926, 9.839, 3.038], [2.766, 2.062, 3.038], [2.847, 5.996, 3.038], [5.844, 5.906, 3.038], [5.802, 4.873, 4.557], [2.89, 7.029, 4.557], [7.328, 10.013, 4.557], [1.364, 1.888, 4.557], [4.192, 3.996, 4.557], [4.5, 7.906, 4.557], [1.58, 3.888, 4.557], [7.111, 8.013, 4.557], [4.309, 0.045, 4.557], [4.382, 11.857, 4.557], [4.37, 10.819, 6.073], [4.332, 1.105, 6.066], [2.966, 4.134, 6.031], [5.716, 7.757, 6.024], [2.823, 9.835, 6.031], [5.908, 2.027, 6.063], [5.934, 9.792, 6.047], [2.759, 2.097, 5.998], [2.848, 6.061, 6.202], [5.832, 5.849, 6.206], [7.37, 9.989, 7.361], [1.367, 1.88, 7.408], [7.158, 8.012, 7.621], [1.488, 3.865, 7.643], [4.114, 4.051, 7.602], [4.532, 7.904, 7.615], [4.442, -0.012, 7.527], [4.342, 11.854, 7.588], [5.74, 4.844, 7.811], [2.918, 7.02, 7.82], [2.99, 0.058, 8.683], [2.714, 1.876, 8.694], [6.285, 10.04, 8.885], [5.74, 8.2, 9.026], [2.958, 3.638, 9.062], [2.848, 6.764, 9.749], [5.71, 5.072, 9.784], [5.987, 1.706, 9.935], [2.859, 10.167, 10.207], [5.524, 11.758, 10.476], [0.692, 0.115, 11.002], [6.523, 3.298, 11.077], [6.702, 10.149, 11.098], [6.709, 6.68, 11.121], [3.715, 8.461, 11.166], [3.806, 5.145, 11.153], [1.838, 5.01, 12.322], [7.661, 8.442, 12.353], [4.768, 6.761, 12.354], [4.77, 3.459, 12.344], [4.725, 10.079, 12.422], [1.604, 1.686, 12.408], [7.661, 11.7, 12.42], [2.773, 3.312, 13.556], [5.651, 11.855, 13.596], [5.721, 8.411, 13.66], [2.808, 6.721, 13.664], [5.587, 1.665, 13.65], [5.73, 5.078, 13.671], [2.82, 10.109, 13.717], [6.634, 10.156, 14.938], [3.78, 8.415, 14.977], [6.687, 6.739, 14.984], [3.688, 1.628, 14.906], [3.735, 11.852, 14.924], [3.754, 5.011, 14.944], [0.848, 3.324, 14.927], [1.802, 1.631, 16.2], [7.592, 11.836, 16.215], [4.719, 10.138, 16.239], [1.816, 5.025, 16.224], [4.698, 3.337, 16.213], [7.619, 8.426, 16.244], [4.719, 6.729, 16.237], [5.661, 11.836, 17.515], [2.767, 10.134, 17.52], [5.683, 8.429, 17.526], [2.772, 3.333, 17.514], [5.674, 1.636, 17.513], [2.782, 6.725, 17.524], [5.683, 5.023, 17.518], [0.83, 3.323, 18.811], [3.737, 1.632, 18.806], [3.717, 11.838, 18.811], [6.647, 6.729, 18.818], [3.738, 5.026, 18.818], [6.638, 10.141, 18.809], [3.736, 8.436, 18.82], [1.797, 1.638, 20.084], [7.601, 11.835, 20.08], [4.69, 10.132, 20.073], [1.805, 5.032, 20.089], [4.707, 3.33, 20.095], [7.612, 8.423, 20.086], [4.698, 6.724, 20.086]]}, "structure_relaxed_in_r2scan": {"lattice_angstrom": [[5.808, 0.0, 0.0], [2.884, 11.902, 0.0], [1.89, 3.878, 36.881]], "species": ["Zr", "Zr", "Zr", "Zr", "Zr", "Zr", "Zr", "N", "N", "N", "N", "N", "N", "N", "Zr", "Zr", "Zr", "Zr", "Zr", "Zr", "Zr", "O", "O", "O", "O", "O", "O", "Ga", "Ga", "Ga", "O", "O", "O", "Ga", "Ga", "O", "O", "O", "O", "Ga", "Ga", "O", "O", "O", "Ga", "O", "Ga", "O", "O", "Ga", "Ga", "Ga", "Ga", "Ga", "Ga", "O", "O", "O", "O", "O", "O", "Ga", "Ga", "Ga", "Ga", "O", "O", "O", "O", "O", "O", "Ga", "Ga", "Ga", "Ga", "O", "O", "O", "O", "O", "O", "Ga", "Ga", "Ga", "Ga", "O", "O", "O", "O", "O", "O", "Ga", "Ga", "Ga", "Ga", "O", "O", "O", "O", "O", "O", "Ga", "Ga", "Ga", "Ga", "O", "O", "O", "O", "O", "O", "Ga", "Ga", "Ga", "Ga", "O", "O", "O", "O", "O", "O", "Ga", "Ga", "Ga", "Ga", "O", "O", "O", "O", "O", "O", "Ga", "Ga", "Ga", "Ga", "O", "O", "O", "O", "O", "O", "Ga", "Ga", "O", "O", "O", "O", "O", "O", "Ga", "Ga", "Ga", "O", "O", "Ga", "Ga", "O", "O", "O", "O", "O", "Zr", "Zr", "Zr", "Zr", "Zr", "Zr", "N", "N", "N", "N", "N", "N", "N", "Zr", "Zr", "Zr", "Zr", "Zr", "Zr", "Zr", "N", "N", "N", "N", "N", "N", "N", "Zr", "Zr", "Zr", "Zr", "Zr", "Zr", "Zr", "N", "N", "N", "N", "N", "N", "N", "Zr", "Zr", "Zr", "Zr", "Zr", "Zr", "Zr", "N", "N", "N", "N", "N", "N", "N"], "cartesian_positions_angstrom": [[3.776, 7.992, -15.62], [3.761, 4.607, -15.568], [3.74, 11.43, -15.55], [3.76, 1.187, -15.508], [6.666, 9.72, -15.585], [6.672, 6.296, -15.587], [0.879, 2.872, -15.519], [4.646, 2.903, -14.242], [1.85, 1.211, -14.206], [4.744, 6.305, -14.328], [1.845, 8.015, -14.299], [1.864, 4.597, -14.26], [7.57, 11.346, -14.241], [4.762, 9.708, -14.267], [5.676, 7.962, -13.12], [5.653, 4.642, -13.129], [2.866, 6.354, -13.111], [2.858, 9.69, -13.067], [5.636, 1.152, -13.083], [2.838, 2.975, -12.847], [5.635, 11.495, -12.972], [3.783, 8.023, -12.083], [3.77, 4.748, -12.097], [3.69, 1.204, -11.959], [3.69, 11.276, -11.788], [6.722, 9.639, -12.018], [6.776, 6.293, -11.892], [0.027, 2.815, -10.738], [7.348, 5.552, -10.266], [6.589, 9.557, -10.202], [1.85, 3.754, -10.556], [5.666, 11.184, -9.993], [5.674, 1.097, -9.703], [3.787, 11.419, -9.735], [3.921, 0.577, -9.251], [8.202, 10.121, -9.296], [2.795, 1.95, -8.929], [2.989, 6.093, -9.32], [5.957, 5.922, -9.083], [5.722, 7.754, -8.938], [3.647, 3.609, -9.44], [4.211, 11.833, -7.747], [4.176, 4.024, -7.596], [4.205, -0.089, -7.525], [2.908, 6.926, -7.716], [7.185, 8.065, -7.564], [5.81, 4.823, -7.569], [4.484, 7.911, -7.572], [1.494, 3.788, -7.498], [7.565, 9.992, -7.45], [1.533, 1.845, -7.513], [4.428, 10.904, -6.166], [4.388, 1.052, -6.097], [2.947, 4.076, -6.113], [5.708, 7.842, -6.026], [2.863, 9.923, -5.989], [5.992, 1.896, -6.101], [5.968, 9.828, -6.092], [2.806, 2.03, -6.025], [2.838, 6.012, -6.111], [5.842, 5.924, -6.078], [5.802, 4.873, -4.557], [2.89, 7.029, -4.557], [7.328, 10.013, -4.557], [1.364, 1.888, -4.557], [4.192, 3.996, -4.557], [4.5, 7.906, -4.557], [1.58, 3.888, -4.557], [7.111, 8.013, -4.557], [4.309, 0.045, -4.557], [4.382, 11.857, -4.557], [4.339, 10.824, -3.038], [4.352, 1.078, -3.038], [2.982, 4.062, -3.038], [5.709, 7.839, -3.038], [2.729, 9.947, -3.038], [5.962, 1.955, -3.038], [5.926, 9.839, -3.038], [2.766, 2.062, -3.038], [2.847, 5.996, -3.038], [5.844, 5.906, -3.038], [5.802, 4.873, -1.519], [2.89, 7.029, -1.519], [7.328, 10.013, -1.519], [1.364, 1.888, -1.519], [4.192, 3.996, -1.519], [4.5, 7.906, -1.519], [1.58, 3.888, -1.519], [7.111, 8.013, -1.519], [4.309, 0.045, -1.519], [4.382, 11.857, -1.519], [4.339, 10.824, 0.0], [4.352, 1.078, 0.0], [2.982, 4.062, 0.0], [5.709, 7.839, 0.0], [2.729, 9.947, 0.0], [5.962, 1.955, 0.0], [5.926, 9.839, 0.0], [2.766, 2.062, 0.0], [2.847, 5.996, 0.0], [5.844, 5.906, 0.0], [5.802, 4.873, 1.519], [2.89, 7.029, 1.519], [7.328, 10.013, 1.519], [1.364, 1.888, 1.519], [4.192, 3.996, 1.519], [4.5, 7.906, 1.519], [1.58, 3.888, 1.519], [7.111, 8.013, 1.519], [4.309, 0.045, 1.519], [4.382, 11.857, 1.519], [4.339, 10.824, 3.038], [4.352, 1.078, 3.038], [2.982, 4.062, 3.038], [5.709, 7.839, 3.038], [2.729, 9.947, 3.038], [5.962, 1.955, 3.038], [5.926, 9.839, 3.038], [2.766, 2.062, 3.038], [2.847, 5.996, 3.038], [5.844, 5.906, 3.038], [5.802, 4.873, 4.557], [2.89, 7.029, 4.557], [7.328, 10.013, 4.557], [1.364, 1.888, 4.557], [4.192, 3.996, 4.557], [4.5, 7.906, 4.557], [1.58, 3.888, 4.557], [7.111, 8.013, 4.557], [4.309, 0.045, 4.557], [4.382, 11.857, 4.557], [4.372, 10.842, 6.095], [4.31, 1.129, 6.076], [2.95, 4.063, 6.057], [5.713, 7.766, 6.03], [2.83, 9.846, 6.0], [5.937, 1.97, 6.11], [5.94, 9.808, 6.027], [2.764, 2.095, 5.924], [2.846, 6.028, 6.158], [5.848, 5.862, 6.167], [7.392, 9.964, 7.363], [1.164, 1.857, 7.69], [7.156, 7.994, 7.558], [1.509, 3.854, 7.633], [4.159, 4.084, 7.557], [4.501, 7.909, 7.56], [4.467, -0.054, 7.483], [4.353, 11.819, 7.627], [5.782, 4.865, 7.785], [2.915, 6.979, 7.783], [3.037, 0.058, 8.655], [2.872, 1.872, 8.527], [6.301, 10.009, 8.897], [5.725, 8.184, 8.968], [3.049, 3.603, 9.033], [2.827, 6.756, 9.683], [5.752, 5.126, 9.704], [6.181, 1.793, 9.604], [2.907, 10.231, 10.116], [5.575, 11.828, 10.446], [0.722, 0.186, 10.887], [6.52, 3.378, 11.054], [6.768, 10.208, 11.077], [6.745, 6.669, 11.067], [3.734, 8.502, 11.135], [3.81, 5.205, 11.1], [1.837, 4.986, 12.253], [7.638, 8.499, 12.286], [4.814, 6.841, 12.293], [4.75, 3.463, 12.285], [4.75, 10.097, 12.356], [1.599, 1.724, 12.311], [7.717, 11.755, 12.345], [2.771, 3.332, 13.459], [5.63, 11.889, 13.496], [5.745, 8.421, 13.604], [2.808, 6.742, 13.519], [5.578, 1.701, 13.558], [5.719, 5.132, 13.569], [2.872, 10.138, 13.643], [6.651, 10.196, 14.844], [3.791, 8.437, 14.886], [6.696, 6.772, 14.905], [3.701, 1.664, 14.828], [3.743, 11.908, 14.848], [3.765, 5.053, 14.867], [0.84, 3.347, 14.838], [1.826, 1.661, 16.105], [7.59, 11.863, 16.13], [4.719, 10.157, 16.186], [1.794, 5.058, 16.146], [4.704, 3.374, 16.163], [7.64, 8.447, 16.184], [4.705, 6.777, 16.166], [5.677, 11.898, 17.435], [2.775, 10.176, 17.438], [5.677, 8.442, 17.463], [2.761, 3.363, 17.425], [5.693, 1.662, 17.435], [2.779, 6.744, 17.461], [5.679, 5.074, 17.446], [0.85, 3.373, 18.711], [3.737, 1.677, 18.727], [3.722, 11.863, 18.692], [6.645, 6.748, 18.73], [3.752, 5.06, 18.72], [6.66, 10.166, 18.69], [3.736, 8.469, 18.718], [1.808, 1.679, 19.994], [7.607, 11.884, 19.968], [4.7, 10.175, 19.966], [1.793, 5.076, 20.004], [4.691, 3.381, 20.003], [7.62, 8.442, 19.992], [4.684, 6.764, 20.022]]}}, {"contact_face": "(311)", "contact_strains_percent": [5.1, -5.7], "area_angstrom2": 69.1, "formula": "Ga62N33O96Zr35", "electron_barrier_eV": 0.03, "hole_barrier_eV": 4.16, "interface_energy_J_per_m2": 0.31, "rough_electron_barriers_at_the_semiconductors_upper_and_lower_faces_from_the_field_in_its_middle_eV": [-0.2, 0.26], "k_mesh": [6, 2, 1], "largest_force_eV_per_angstrom": 0.18, "relaxation_settled": true, "thickest_mixed_layer_angstrom": 1.6, "contact_atoms": 68, "contact_atoms_over_3.6_angstrom_from_the_semiconductors": 39, "structure_from_the_learned_potential": {"lattice_angstrom": [[5.808, 0.0, 0.0], [2.884, 11.902, 0.0], [-0.323, -1.023, 37.604]], "species": ["Zr", "Zr", "Zr", "Zr", "N", "N", "N", "N", "Zr", "Zr", "N", "N", "N", "Zr", "N", "Zr", "Zr", "O", "Zr", "O", "Zr", "O", "O", "Ga", "O", "Ga", "O", "O", "O", "Ga", "O", "O", "O", "Ga", "Ga", "O", "Ga", "Ga", "O", "O", "O", "Ga", "O", "O", "O", "Ga", "Ga", "Ga", "Ga", "Ga", "Ga", "O", "O", "O", "O", "O", "O", "Ga", "Ga", "Ga", "Ga", "O", "O", "O", "O", "O", "O", "Ga", "Ga", "Ga", "Ga", "O", "O", "O", "O", "O", "O", "Ga", "Ga", "Ga", "Ga", "O", "O", "O", "O", "O", "O", "Ga", "Ga", "Ga", "Ga", "O", "O", "O", "O", "O", "O", "Ga", "Ga", "Ga", "Ga", "O", "O", "O", "O", "O", "O", "Ga", "Ga", "Ga", "Ga", "O", "O", "O", "O", "O", "O", "Ga", "Ga", "Ga", "Ga", "O", "O", "O", "O", "O", "O", "Ga", "Ga", "Ga", "Ga", "O", "O", "O", "O", "O", "O", "Ga", "Ga", "Ga", "O", "O", "Ga", "O", "O", "O", "O", "Ga", "O", "O", "Ga", "Ga", "O", "O", "O", "O", "Ga", "Ga", "O", "O", "Ga", "Ga", "O", "Ga", "O", "O", "O", "Ga", "O", "Ga", "O", "O", "Ga", "Zr", "Ga", "N", "O", "O", "O", "Zr", "Zr", "Zr", "N", "N", "N", "N", "Zr", "Zr", "Zr", "Zr", "N", "N", "N", "N", "Zr", "Zr", "Zr", "Zr", "N", "N", "N", "N", "Zr", "Zr", "Zr", "Zr", "N", "N", "N", "N", "Zr", "Zr", "Zr", "Zr", "N", "N", "N", "N", "Zr", "Zr", "Zr", "Zr", "N", "N", "N", "N"], "cartesian_positions_angstrom": [[4.117, 10.827, -14.916], [4.817, 7.832, -14.85], [5.583, 4.852, -14.724], [6.194, 1.816, -14.613], [4.439, 3.086, -14.257], [8.083, 11.822, -14.291], [3.044, 8.944, -14.08], [3.753, 5.924, -13.941], [7.015, 10.077, -13.522], [1.872, 6.97, -13.363], [5.205, 11.057, -13.041], [5.808, 8.172, -12.969], [6.576, 5.151, -12.863], [2.875, 3.764, -12.789], [1.272, 2.18, -12.649], [4.158, 9.437, -12.066], [4.898, 6.437, -11.904], [3.883, 2.18, -11.806], [2.463, 0.667, -11.692], [4.268, 4.561, -11.357], [5.788, 3.164, -11.308], [4.109, 11.198, -10.736], [1.79, 4.138, -10.656], [1.836, 6.163, -10.614], [4.601, 8.027, -10.586], [7.48, 10.058, -10.538], [6.894, 11.83, -10.486], [5.788, 2.157, -9.51], [5.953, 6.016, -9.342], [4.327, 1.114, -9.115], [2.929, 5.926, -9.108], [2.721, 2.043, -9.107], [5.969, 9.728, -9.083], [2.82, 3.986, -9.034], [4.343, 10.666, -9.014], [2.721, 9.808, -8.961], [5.557, 7.837, -8.948], [5.754, 4.936, -7.758], [4.176, 3.994, -7.683], [4.366, 0.062, -7.613], [4.385, 11.85, -7.636], [2.822, 6.99, -7.615], [1.482, 3.871, -7.644], [7.052, 7.956, -7.572], [4.408, 7.903, -7.507], [1.442, 1.877, -7.613], [7.297, 10.0, -7.518], [4.328, 10.828, -6.056], [4.376, 1.08, -6.068], [2.995, 4.074, -6.042], [5.71, 7.79, -6.018], [2.731, 9.933, -6.063], [5.996, 1.938, -6.146], [5.908, 9.836, -6.102], [2.793, 2.086, -6.118], [2.814, 5.976, -6.082], [5.807, 5.861, -6.147], [5.802, 4.873, -4.557], [2.89, 7.029, -4.557], [7.328, 10.013, -4.557], [1.364, 1.888, -4.557], [4.192, 3.996, -4.557], [4.5, 7.906, -4.557], [1.58, 3.888, -4.557], [7.111, 8.013, -4.557], [4.309, 0.045, -4.557], [4.382, 11.857, -4.557], [4.339, 10.824, -3.038], [4.352, 1.078, -3.038], [2.982, 4.062, -3.038], [5.709, 7.839, -3.038], [2.729, 9.947, -3.038], [5.962, 1.955, -3.038], [5.926, 9.839, -3.038], [2.766, 2.062, -3.038], [2.847, 5.996, -3.038], [5.844, 5.906, -3.038], [5.802, 4.873, -1.519], [2.89, 7.029, -1.519], [7.328, 10.013, -1.519], [1.364, 1.888, -1.519], [4.192, 3.996, -1.519], [4.5, 7.906, -1.519], [1.58, 3.888, -1.519], [7.111, 8.013, -1.519], [4.309, 0.045, -1.519], [4.382, 11.857, -1.519], [4.339, 10.824, 0.0], [4.352, 1.078, 0.0], [2.982, 4.062, 0.0], [5.709, 7.839, 0.0], [2.729, 9.947, 0.0], [5.962, 1.955, 0.0], [5.926, 9.839, 0.0], [2.766, 2.062, 0.0], [2.847, 5.996, 0.0], [5.844, 5.906, 0.0], [5.802, 4.873, 1.519], [2.89, 7.029, 1.519], [7.328, 10.013, 1.519], [1.364, 1.888, 1.519], [4.192, 3.996, 1.519], [4.5, 7.906, 1.519], [1.58, 3.888, 1.519], [7.111, 8.013, 1.519], [4.309, 0.045, 1.519], [4.382, 11.857, 1.519], [4.339, 10.824, 3.038], [4.352, 1.078, 3.038], [2.982, 4.062, 3.038], [5.709, 7.839, 3.038], [2.729, 9.947, 3.038], [5.962, 1.955, 3.038], [5.926, 9.839, 3.038], [2.766, 2.062, 3.038], [2.847, 5.996, 3.038], [5.844, 5.906, 3.038], [5.802, 4.873, 4.557], [2.89, 7.029, 4.557], [7.328, 10.013, 4.557], [1.364, 1.888, 4.557], [4.192, 3.996, 4.557], [4.5, 7.906, 4.557], [1.58, 3.888, 4.557], [7.111, 8.013, 4.557], [4.309, 0.045, 4.557], [4.382, 11.857, 4.557], [4.351, 10.837, 6.077], [4.324, 1.058, 6.1], [2.991, 4.035, 6.04], [5.727, 7.835, 6.023], [2.735, 9.97, 6.096], [5.926, 1.962, 6.088], [5.936, 9.849, 6.115], [2.744, 2.062, 6.118], [2.842, 5.958, 6.061], [5.853, 5.887, 6.113], [2.918, 7.018, 7.528], [1.296, 1.874, 7.573], [7.351, 10.067, 7.587], [7.157, 8.012, 7.586], [4.518, 7.906, 7.553], [5.784, 4.861, 7.631], [4.182, 3.952, 7.618], [4.403, 11.883, 7.62], [1.54, 3.837, 7.677], [4.293, 0.097, 7.697], [5.778, 7.861, 8.984], [2.831, 5.937, 9.045], [2.833, 10.03, 9.07], [2.968, 4.02, 9.083], [4.476, 10.849, 9.151], [6.055, 9.881, 9.144], [5.777, 5.873, 9.192], [5.845, 1.948, 9.19], [2.726, 2.08, 9.25], [4.264, 1.004, 9.313], [2.938, 7.103, 10.423], [4.516, 8.015, 10.441], [7.132, 7.994, 10.504], [1.261, 1.855, 10.564], [7.655, 10.043, 10.662], [4.511, 11.871, 10.681], [5.677, 4.897, 10.754], [1.45, 3.873, 10.765], [4.068, 3.965, 10.819], [4.236, 0.104, 10.983], [5.774, 7.866, 11.886], [2.996, 6.233, 12.019], [2.741, 4.397, 12.096], [5.853, 5.929, 12.277], [1.297, 1.688, 12.433], [3.583, 9.92, 12.506], [2.808, 0.046, 12.52], [3.294, 7.516, 13.308], [2.189, 4.347, 13.876], [6.697, 10.646, 13.935], [3.161, 1.418, 14.044], [7.326, 7.533, 14.127], [5.462, 8.986, 14.358], [1.264, 2.422, 14.369], [6.254, 5.613, 14.358], [4.418, 6.765, 15.017], [5.316, 3.761, 15.081], [5.954, 0.851, 15.328], [3.685, 9.666, 15.381], [7.794, 10.9, 15.734], [3.374, 4.828, 15.714], [4.142, 1.9, 15.826], [2.615, 7.849, 15.999], [1.49, 5.903, 16.433], [2.246, 2.936, 16.451], [6.588, 8.983, 16.476], [3.105, 0.03, 16.676], [5.484, 7.032, 17.239], [6.24, 4.057, 17.249], [1.193, 1.077, 17.25], [4.797, 10.069, 17.238], [2.884, 11.105, 17.885], [3.648, 8.132, 17.943], [5.103, 2.168, 17.921], [4.356, 5.134, 17.859], [2.506, 6.2, 18.618], [3.25, 3.268, 18.628], [7.591, 9.214, 18.639], [3.997, 0.312, 18.664], [2.143, 1.388, 19.362], [5.74, 10.31, 19.314], [1.403, 4.326, 19.351], [6.481, 7.314, 19.303], [4.623, 8.391, 19.964], [5.346, 5.421, 19.978], [3.864, 11.391, 19.979], [6.053, 2.457, 20.018], [4.218, 3.526, 20.719], [4.958, 0.594, 20.786], [3.505, 6.491, 20.682], [2.768, 9.505, 20.674], [6.702, 10.613, 21.387], [7.486, 7.589, 21.361], [3.042, 1.635, 21.53], [2.37, 4.604, 21.4], [6.38, 5.711, 22.125], [1.21, 2.686, 22.134], [5.682, 8.707, 22.087], [4.772, 11.682, 22.008]]}, "structure_relaxed_in_r2scan": {"lattice_angstrom": [[5.808, 0.0, 0.0], [2.884, 11.902, 0.0], [-0.382, -0.985, 37.574]], "species": ["Zr", "Zr", "Zr", "Zr", "N", "N", "N", "N", "Zr", "Zr", "N", "N", "N", "Zr", "N", "Zr", "Zr", "O", "Zr", "O", "Zr", "O", "O", "Ga", "O", "Ga", "O", "O", "O", "Ga", "O", "O", "O", "Ga", "Ga", "O", "Ga", "Ga", "O", "O", "O", "Ga", "O", "O", "O", "Ga", "Ga", "Ga", "Ga", "Ga", "Ga", "O", "O", "O", "O", "O", "O", "Ga", "Ga", "Ga", "Ga", "O", "O", "O", "O", "O", "O", "Ga", "Ga", "Ga", "Ga", "O", "O", "O", "O", "O", "O", "Ga", "Ga", "Ga", "Ga", "O", "O", "O", "O", "O", "O", "Ga", "Ga", "Ga", "Ga", "O", "O", "O", "O", "O", "O", "Ga", "Ga", "Ga", "Ga", "O", "O", "O", "O", "O", "O", "Ga", "Ga", "Ga", "Ga", "O", "O", "O", "O", "O", "O", "Ga", "Ga", "Ga", "Ga", "O", "O", "O", "O", "O", "O", "Ga", "Ga", "Ga", "Ga", "O", "O", "O", "O", "O", "O", "Ga", "Ga", "Ga", "O", "O", "Ga", "O", "O", "O", "O", "Ga", "O", "O", "Ga", "Ga", "O", "O", "O", "O", "Ga", "Ga", "O", "O", "Ga", "Ga", "O", "Ga", "O", "O", "O", "Ga", "O", "Ga", "O", "O", "Ga", "Zr", "Ga", "N", "O", "O", "O", "Zr", "Zr", "Zr", "N", "N", "N", "N", "Zr", "Zr", "Zr", "Zr", "N", "N", "N", "N", "Zr", "Zr", "Zr", "Zr", "N", "N", "N", "N", "Zr", "Zr", "Zr", "Zr", "N", "N", "N", "N", "Zr", "Zr", "Zr", "Zr", "N", "N", "N", "N", "Zr", "Zr", "Zr", "Zr", "N", "N", "N", "N"], "cartesian_positions_angstrom": [[4.191, 10.766, -14.879], [4.907, 7.828, -14.832], [5.662, 4.842, -14.704], [6.255, 1.764, -14.61], [4.502, 3.054, -14.243], [8.153, 11.805, -14.286], [3.123, 8.917, -14.024], [3.804, 5.857, -13.917], [7.081, 10.008, -13.541], [1.92, 6.951, -13.329], [5.262, 11.022, -13.039], [5.898, 8.156, -12.909], [6.587, 5.088, -12.816], [2.944, 3.724, -12.804], [1.328, 2.179, -12.642], [4.238, 9.385, -12.106], [4.909, 6.367, -11.944], [3.946, 2.16, -11.788], [2.51, 0.639, -11.722], [4.298, 4.533, -11.282], [5.853, 3.167, -11.313], [4.113, 11.203, -10.76], [1.788, 4.116, -10.578], [1.84, 6.122, -10.581], [4.565, 7.959, -10.596], [7.504, 10.056, -10.566], [6.879, 11.824, -10.433], [5.847, 2.13, -9.384], [5.989, 6.033, -9.278], [4.338, 1.108, -9.1], [2.959, 5.917, -9.07], [2.764, 2.069, -9.043], [5.935, 9.706, -9.038], [2.862, 3.988, -9.008], [4.339, 10.681, -9.044], [2.723, 9.806, -8.959], [5.508, 7.834, -8.974], [5.777, 4.956, -7.737], [4.207, 4.001, -7.632], [4.356, 0.044, -7.588], [4.365, 11.864, -7.648], [2.813, 6.983, -7.598], [1.509, 3.889, -7.592], [7.056, 7.964, -7.519], [4.406, 7.886, -7.485], [1.327, 1.901, -7.716], [7.294, 9.989, -7.533], [4.322, 10.855, -6.086], [4.349, 1.088, -6.078], [2.988, 4.05, -6.065], [5.706, 7.805, -6.041], [2.729, 9.95, -6.047], [5.986, 1.922, -6.131], [5.903, 9.852, -6.067], [2.772, 2.077, -6.072], [2.818, 5.965, -6.055], [5.813, 5.876, -6.113], [5.802, 4.873, -4.557], [2.89, 7.029, -4.557], [7.328, 10.013, -4.557], [1.364, 1.888, -4.557], [4.192, 3.996, -4.557], [4.5, 7.906, -4.557], [1.58, 3.888, -4.557], [7.111, 8.013, -4.557], [4.309, 0.045, -4.557], [4.382, 11.857, -4.557], [4.339, 10.824, -3.038], [4.352, 1.078, -3.038], [2.982, 4.062, -3.038], [5.709, 7.839, -3.038], [2.729, 9.947, -3.038], [5.962, 1.955, -3.038], [5.926, 9.839, -3.038], [2.766, 2.062, -3.038], [2.847, 5.996, -3.038], [5.844, 5.906, -3.038], [5.802, 4.873, -1.519], [2.89, 7.029, -1.519], [7.328, 10.013, -1.519], [1.364, 1.888, -1.519], [4.192, 3.996, -1.519], [4.5, 7.906, -1.519], [1.58, 3.888, -1.519], [7.111, 8.013, -1.519], [4.309, 0.045, -1.519], [4.382, 11.857, -1.519], [4.339, 10.824, 0.0], [4.352, 1.078, 0.0], [2.982, 4.062, 0.0], [5.709, 7.839, 0.0], [2.729, 9.947, 0.0], [5.962, 1.955, 0.0], [5.926, 9.839, 0.0], [2.766, 2.062, 0.0], [2.847, 5.996, 0.0], [5.844, 5.906, 0.0], [5.802, 4.873, 1.519], [2.89, 7.029, 1.519], [7.328, 10.013, 1.519], [1.364, 1.888, 1.519], [4.192, 3.996, 1.519], [4.5, 7.906, 1.519], [1.58, 3.888, 1.519], [7.111, 8.013, 1.519], [4.309, 0.045, 1.519], [4.382, 11.857, 1.519], [4.339, 10.824, 3.038], [4.352, 1.078, 3.038], [2.982, 4.062, 3.038], [5.709, 7.839, 3.038], [2.729, 9.947, 3.038], [5.962, 1.955, 3.038], [5.926, 9.839, 3.038], [2.766, 2.062, 3.038], [2.847, 5.996, 3.038], [5.844, 5.906, 3.038], [5.802, 4.873, 4.557], [2.89, 7.029, 4.557], [7.328, 10.013, 4.557], [1.364, 1.888, 4.557], [4.192, 3.996, 4.557], [4.5, 7.906, 4.557], [1.58, 3.888, 4.557], [7.111, 8.013, 4.557], [4.309, 0.045, 4.557], [4.382, 11.857, 4.557], [4.348, 10.841, 6.091], [4.326, 1.063, 6.11], [2.99, 4.03, 6.069], [5.73, 7.836, 6.043], [2.723, 9.987, 6.086], [5.93, 1.958, 6.071], [5.93, 9.852, 6.062], [2.745, 2.062, 6.086], [2.838, 5.95, 6.041], [5.846, 5.882, 6.099], [2.908, 6.994, 7.53], [1.284, 1.885, 7.59], [7.337, 10.066, 7.602], [7.15, 7.999, 7.54], [4.508, 7.875, 7.528], [5.784, 4.869, 7.641], [4.178, 3.965, 7.619], [4.39, 11.902, 7.602], [1.545, 3.842, 7.649], [4.288, 0.1, 7.682], [5.77, 7.888, 8.988], [2.829, 5.939, 9.041], [2.814, 10.056, 9.061], [2.972, 4.023, 9.124], [4.467, 10.863, 9.145], [5.985, 9.857, 8.996], [5.791, 5.883, 9.177], [5.849, 1.929, 9.181], [2.726, 2.074, 9.226], [4.261, 0.985, 9.319], [2.94, 7.116, 10.429], [4.523, 8.009, 10.421], [7.155, 8.047, 10.452], [1.263, 1.849, 10.575], [7.805, 10.063, 10.754], [4.516, 11.871, 10.665], [5.702, 4.924, 10.764], [1.483, 3.892, 10.727], [4.094, 3.981, 10.794], [4.229, 0.043, 10.945], [5.811, 7.91, 11.89], [3.008, 6.231, 12.003], [2.766, 4.397, 12.12], [5.868, 5.946, 12.271], [1.315, 1.704, 12.417], [3.618, 9.886, 12.594], [2.831, 0.062, 12.562], [3.327, 7.486, 13.333], [2.225, 4.359, 13.888], [6.656, 10.666, 13.91], [3.163, 1.431, 14.036], [7.371, 7.521, 14.132], [5.506, 8.975, 14.399], [1.244, 2.436, 14.393], [6.288, 5.603, 14.372], [4.433, 6.794, 14.991], [5.343, 3.768, 15.089], [5.964, 0.846, 15.308], [3.703, 9.669, 15.397], [7.81, 10.915, 15.809], [3.385, 4.839, 15.772], [4.141, 1.916, 15.838], [2.63, 7.861, 16.011], [1.473, 5.902, 16.452], [2.235, 2.937, 16.468], [6.577, 8.976, 16.455], [3.093, 0.046, 16.661], [5.487, 7.031, 17.19], [6.268, 4.062, 17.224], [1.199, 1.075, 17.246], [4.805, 10.088, 17.244], [2.876, 11.105, 17.89], [3.67, 8.137, 17.944], [5.094, 2.183, 17.902], [4.364, 5.134, 17.896], [2.511, 6.225, 18.636], [3.27, 3.266, 18.651], [7.589, 9.228, 18.612], [4.008, 0.303, 18.67], [2.188, 1.408, 19.37], [5.753, 10.316, 19.322], [1.428, 4.344, 19.358], [6.495, 7.319, 19.324], [4.633, 8.387, 19.957], [5.374, 5.425, 19.936], [3.874, 11.403, 19.948], [6.059, 2.447, 20.024], [4.223, 3.535, 20.707], [4.968, 0.584, 20.781], [3.531, 6.488, 20.668], [2.784, 9.492, 20.654], [6.716, 10.603, 21.375], [7.527, 7.587, 21.476], [3.044, 1.626, 21.536], [2.428, 4.619, 21.487], [6.391, 5.695, 22.081], [1.26, 2.708, 22.142], [5.664, 8.712, 22.026], [4.785, 11.685, 21.99]]}}], "notes_on_the_results": {"notes": ["in cell 2 one or more of the contact's atoms have at least four O neighbours, as in their oxide, which the mixed layer's thickness can miss; the barrier is that of this reacted interface", "at electron barriers under 0.31 eV the Fermi level is inside r²SCAN's own conduction band, whose electrons may hold the barrier up", "in 1 of its 2 cells the two crystals have mixed, so the interface isn't abrupt: the barrier there is that of the mixed layer found, and not of the contact's own crystal and face, and the interface energy includes the heat of that reaction, as far as this thin cell and short search let it go", "the search could add or remove atoms at the chemical potentials given, as if from a reservoir, and the interface energy includes what that gained; had the two crystals been their only source, with pure elements left over, the same cells would give 1.79 J/m², or less if those elements reacted in turn", "the valence edge is the highest level on the k-mesh, without spin–orbit coupling, so the gap and the hole barrier may be a little over this method's converged values"]}, "run_times": ["structure search with the learned potential PET-MAD, 3 runs (216 to 228 atoms): 791 to 1,095 s each on 16 vCPUs (AMD EPYC, Intel Xeon).", "r²SCAN relaxation, 2 runs (216 to 226 atoms): 504 to 595 s each on 16 vCPUs (Intel Xeon).", "r²SCAN single point (216 atoms): 1,979 s on 16 vCPUs (Intel Xeon).", "r²SCAN single point (226 atoms): 277 s on 16 vCPUs (Intel Xeon)."]}